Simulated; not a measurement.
{"formula": "Y3Ge2S", "space_group": "Immm", "property": "electric field gradients and quadrupole couplings", "method": {"name": "r²SCAN", "program": "dft", "known_error": "In our tests on 74 crystals, 83 quadrupole couplings of various elements lay typically 10% from the measured ones, and within 25% four times in five, though small ones can be far off."}, "notes": ["The gradients are for atoms at rest. Vzz is the tensor's principal value of largest size. A coupling is the size of eQVzz/h, for the isotope's tabulated quadrupole moment Q (Stone, IAEA, INDC(NDS)-0833, 2021). A site's number counts its element's sites in the structure's order."], "caution": "Some of these results are doubtful; see the notes after them.", "structure": {"cell": {"a": 3.997, "b": 5.779, "c": 12.481}, "sites": [["Y", "2a", 0, 0, 0], ["Y", "4i", 0, 0, 0.3375], ["Ge", "4j", 0.5, 0, 0.1656], ["S", "2d", 0.5, 0, 0.5]], "relaxed_in": "r²SCAN", "starting_structure": "a calculated one from the Alexandria database"}, "values": {"sites": {"Y1": {"Vzz_1e21_V_per_m2": 6.57, "asymmetry": 0.02}, "Y2": {"Vzz_1e21_V_per_m2": -2.76, "asymmetry": 0.16}, "Ge": {"Vzz_1e21_V_per_m2": 4.49, "asymmetry": 0.56, "isotope": "73Ge", "quadrupole_coupling_size_MHz": 21.3, "highest_NQR_line_MHz": 3.45}, "S": {"Vzz_1e21_V_per_m2": 0.36, "asymmetry": 0.24, "Vzz_axis": "along a", "isotope": "33S", "quadrupole_coupling_size_MHz": 0.603, "highest_NQR_line_MHz": 0.304}}}, "ground_state": {"method": "r²SCAN", "program": "dft", "energy_above_hull_meV_per_atom": 63, "magnetic_order": "none"}, "notes_on_the_results": {"notes": ["At S, a coarser mesh of k-points changes the gradient by 6%.", "By Löwdin's projections, S's p orbital along the axis of Vzz holds 1.59 electrons, and the two across it 1.59 each on average. These counts move charge from anions to cations, so they compare only between sites with like neighbours, and to about 0.03 electron. In our tests an imbalance of under 0.2 electron followed the gradient poorly.", "At Y1, Y2 and Ge, a coarser mesh of k-points may change the gradient by up to a quarter, or by 0.04 × 10²¹ V/m² where it is small."]}, "run_times": {"this_property": ["r²SCAN single point with electric field gradients (6 atoms, 3,000 k-points): 12 s on 16 vCPUs (AMD EPYC).", "r²SCAN single point with electric field gradients (6 atoms, 1,296 k-points): 19 s on 4 vCPUs (AMD EPYC).", "r²SCAN single point (6 atoms, 576 k-points): 14 s on 4 vCPUs (AMD EPYC).", "Together these used 5.4 vCPU-minutes."]}}